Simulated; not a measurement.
{"formula": "Pt2Ga", "space_group": "P6_3/mmc", "property": "plasma frequency and Fermi velocity", "method": {"name": "r²SCAN", "program": "The DFT code and BoltzTraP2 26.3.1", "known_error": "In our tests on 28 metals, its plasma frequencies missed the measured ones by 13% in the median and were mostly too high, most of all in the magnets Fe and FeSn, at 1.7 and 2.6 times the measured."}, "notes": ["BoltzTraP2 interpolated the bands from 1092 irreducible k-points. The sums over the Fermi surface are at 300 K, without spin–orbit coupling. The plasma frequency is Drude's, unscreened. All electrons are taken to have one mean free path λ, which isn't calculated. Correlations that make electrons heavier are left out."], "caution": "The crystal's structure or ground state is in some doubt; see the notes after the results.", "values": {"plasma_frequency_eV": 5.5, "rms_fermi_velocity_1e5_m_per_s": 8.91, "resistivity_times_mean_free_path_1e-16_ohm_m2": 14.7, "lowest_plasma_frequency_eV": 3.7, "highest_plasma_frequency_eV": 6.2, "resistivity_times_mean_free_path_along_best_axis_1e-16_ohm_m2": 11.7, "resistivity_times_mean_free_path_along_worst_axis_1e-16_ohm_m2": 30.6}, "structure": {"cell": {"a": 4.305, "c": 5.61}, "sites": [["Pt", "2a", 0, 0, 0], ["Pt", "2c", "1/3", "2/3", 0.25], ["Ga", "2d", "1/3", "2/3", 0.75]], "relaxed_in": "r²SCAN", "starting_structure": "a calculated one from the Alexandria database"}, "ground_state": {"method": "r²SCAN", "program": "dft", "energy_above_hull_meV_per_atom": 47, "magnetic_order": "none"}, "notes_on_the_results": {"notes": ["The plasma frequency is 6.20 eV in the ab plane and 3.70 along c, with a root mean square of 5.50. On their own k-mesh, these sums have 0.22 states per eV and atom at the Fermi level.", "The resistivity times λ is 11.7 × 10⁻¹⁶ Ω m² in the ab plane and 30.6 along c, with a harmonic mean of 14.7.", "The remaining notes are on the crystal's structure and ground state.", "The crystal lies 47 meV per atom above another structure of this formula, one built by analogy with a form of Pt₂Al, in space group Pnma.", "Another structure of this formula, a measured one (COD 1523391) in space group Pmma, lies 44 meV per atom below the crystal."]}, "run_times": {"this_property": ["r²SCAN single point with band energies, 5 runs (6 atoms, 567 k-points): from 7 s (bands at 80 k-points) to 36 s (bands at 320 k-points) on 4 vCPUs (Intel Xeon), summing to 1.7 min.", "r²SCAN single point with band energies, 2 runs (6 atoms, 567 k-points): 9 s (bands at 1,092 k-points) and 10 s (bands at 432 k-points) on 16 vCPUs (Intel Xeon).", "BoltzTraP2, band interpolation and Boltzmann transport, 4 runs (6 atoms, 5 bands): from 10 s (189 irreducible k-points) to 19 s (1,092 irreducible k-points) on 4 vCPUs (AMD EPYC), summing to 56 s.", "Together these used 16 vCPU-minutes."]}}